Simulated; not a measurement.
{"formula": "Ba3SrRu2O9", "space_group": "C2/c", "property": "surface energy and band edges", "of": {"face": "(0 1 0)", "termination": "2 Ba (out of Ba2Ru2), with 2 O at 0.11 Å, 2 O at 0.99 Å, 2 Ru (out of Ba2Ru2) at 1.73 Å and 4 O at 2.48 Å beneath it as cut"}, "method": {"name": "r²SCAN on a slab, with HSE06 for the band edges that are marked so", "program": "dft", "known_error": "Magnets with a gap are untested, and on ten faces of other crystals ionisation energies were on average 0.8 eV too low in r²SCAN and 0.4 eV off in HSE06, and up to 1.7 and 1.1 too low."}, "notes": ["The slab was started in the crystal's magnetic order, and no other was tried at the face.", "The band edges are the crystal's own, and leave out the face's states in the gap.", "The moments are sizes, for each element's outermost atoms, however deep those lie. Each is within a sphere whose radius is about 0.4 of its atom's shortest bond, so a change in that bond at the face changes the value by that alone.", "The cut isn't flat, but goes round some atoms.", "The cut breaks 26.6 Ba–O (2.88 to 3.11 Å) and 4.4 Sr–O (2.37 Å) bonds per nm², besides 4.4 Ba–O (3.47 Å) contacts, for the two new faces together.", "The slab's atoms weren't shaken in DFT, so any distortion that orders the orbitals at the face may have been missed. In our tests with a U on six faces whose ions have a choice of orbitals, shaking lowered two surface energies, by 12 and 23%.", "The slab is bare and stoichiometric. A learned potential (PET-OMat) chose its cut and starting positions, from which r²SCAN relaxed it, with its middle held. A reconstruction may have been missed.", "The remaining notes are on the crystal's structure and ground state.", "r²SCAN can choose the wrong magnetic order, or give one to a crystal that really has none."], "caution": "Some of these results are doubtful; see the notes after them.", "values": {"surface_energy_J_per_m2": 1.02, "ionisation_energy_eV": 3.41, "electron_affinity_eV": 1.93, "ionisation_energy_hse06_eV": 4.34, "electron_affinity_hse06_eV": 1.52, "gap_at_face_eV": 1.37, "filled_surface_states_above_valence_top_eV": 0.12, "tensile_surface_stress_averaged_over_directions_N_per_m": 1.0, "outer_atoms_move_out_from_slab_middle_A": {"Ba": -0.28}, "moment_within_spheres_of_topmost_atoms_μB": {"Ru": 1.3}, "their_moment_within_spheres_in_the_crystal_μB": {"Ru": 1.43}}, "structure": {"cell": {"a": 5.999, "b": 10.322, "c": 15.073, "beta": 92.1}, "sites": [["Ba", "4e", 0, 0.0071, 0.25], ["Ba", "8f", 0.01, 0.3346, 0.6025], ["Sr", "4a", 0, 0, 0], ["Ru", "8f", 0.0224, 0.3333, 0.1608], ["O", "4e", 0, 0.485, 0.25], ["O", "8f", 0.0492, 0.1759, 0.0995], ["O", "8f", 0.1785, 0.4057, 0.4241], ["O", "8f", 0.222, 0.2613, 0.2638], ["O", "8f", 0.2249, 0.0935, 0.8908]], "relaxed_in": "r²SCAN", "starting_structure": "a calculated one from the Materials Project", "slab": {"atoms": 120, "thickness_A": 20.6, "surface_cell": {"a": 6.0, "b": 15.07, "gamma": 92.1}}}, "ground_state": {"method": "r²SCAN", "program": "dft", "energy_above_hull_meV_per_atom": 0, "magnetic_order": "antiferromagnetic"}, "notes_on_the_results": {"notes": ["The surface stress isn't converged with thickness: a thinner slab gives 1.3 N/m.", "Another cut of this face gives 0.92 J/m².", "The remaining notes are on the crystal's structure and ground state.", "Without a U, the gap in r²SCAN of a compound with moments on an open d shell can be several times too narrow.", "The ground state leaves out spin–orbit coupling, which is strong on Ru, and can change or remove the moments, and with them the order and any gap."]}, "run_times": {"this_property": ["The learned potential PET-OMat, first guess at the structure, which DFT may not use (30 atoms): 15 s on 4 vCPUs (AMD EPYC).", "The learned potential PET-OMat, screening and relaxations of candidate slabs, 4 runs: from 3.3 min (at most 96 atoms, 1 face) to 10 min (at most 96 atoms, 12 faces) on 16 vCPUs (AMD EPYC), summing to 22 min.", "r²SCAN relaxation in a fixed cell, 6 runs (6 k-points, spin-polarised, cell with vacuum): from 1.9 min (60 atoms, 9 steps) to 4.6 min (120 atoms, 6 steps) on 16 vCPUs (AMD EPYC), summing to 21 min.", "r²SCAN single point, 11 runs (spin-polarised): from 23 s (30 atoms, 40 k-points) to 3.0 min (120 atoms, 8 k-points, cell with vacuum) on 16 vCPUs (AMD EPYC), summing to 17 min.", "r²SCAN single point with band energies, 3 runs (spin-polarised): from 20 s (30 atoms, 24 k-points, bands at 1 k-point) to 11 min (120 atoms, 8 k-points, bands at 22 k-points, cell with vacuum) on 16 vCPUs (AMD EPYC), summing to 21 min.", "HSE06 single point with band energies (30 atoms, 24 k-points, bands at 2 k-points, spin-polarised): 2.8 min on 16 vCPUs (AMD EPYC).", "HSE06 single point, 2 runs (90 atoms, 3 k-points, spin-polarised, cell with vacuum): 6.4 to 7.3 min each on 16 vCPUs (AMD EPYC).", "Together these used 26 vCPU-hours.", "These runs were for 4 cuts of its faces together."]}}